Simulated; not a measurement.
{"formula": "Y2Pd3PtGa4", "space_group": "P-4m2", "property": "plasma frequency and Fermi velocity", "method": {"name": "r²SCAN", "program": "The DFT code and BoltzTraP2 26.3.1", "known_error": "In our tests on 28 metals, its plasma frequencies missed the measured ones by 13% in the median and were mostly too high, most of all in the magnets Fe and FeSn, at 1.7 and 2.6 times the measured."}, "notes": ["BoltzTraP2 interpolated the bands from 720 irreducible k-points. The sums over the Fermi surface are at 300 K, without spin–orbit coupling. The plasma frequency is Drude's, unscreened. All electrons are taken to have one mean free path λ, which isn't calculated. Correlations that make electrons heavier are left out."], "values": {"plasma_frequency_eV": 4.59, "rms_fermi_velocity_1e5_m_per_s": 4.92, "resistivity_times_mean_free_path_1e-16_ohm_m2": 12.8, "lowest_plasma_frequency_eV": 3.31, "highest_plasma_frequency_eV": 5.11, "resistivity_times_mean_free_path_along_best_axis_1e-16_ohm_m2": 10.2, "resistivity_times_mean_free_path_along_worst_axis_1e-16_ohm_m2": 26.4}, "structure": {"cell": {"a": 4.124, "c": 10.717}, "sites": [["Y", "2g", 0, 0.5, 0.2549], ["Pd", "1a", 0, 0, 0], ["Pd", "2g", 0, 0.5, 0.6384], ["Pt", "1b", 0.5, 0.5, 0], ["Ga", "1c", 0.5, 0.5, 0.5], ["Ga", "1d", 0, 0, 0.5], ["Ga", "2g", 0, 0.5, 0.8662]], "relaxed_in": "r²SCAN", "starting_structure": "a calculated one from the Alexandria database"}, "ground_state": {"method": "r²SCAN", "program": "dft", "energy_above_hull_meV_per_atom": 42, "magnetic_order": "none"}, "notes_on_the_results": {"notes": ["The plasma frequency is 5.11 eV in the ab plane and 3.31 along c, with a root mean square of 4.59. On their own k-mesh, these sums have 0.61 states per eV and atom at the Fermi level.", "The resistivity times λ is 10.2 × 10⁻¹⁶ Ω m² in the ab plane and 26.4 along c, with a harmonic mean of 12.8."]}, "run_times": {"this_property": ["r²SCAN single point with band energies (10 atoms, 256 k-points, bands at 50 k-points): 22 s on 4 vCPUs (AMD EPYC).", "r²SCAN single point with band energies, 6 runs (10 atoms, 256 k-points): from 13 s (bands at 126 k-points) to 34 s (bands at 720 k-points) on 16 vCPUs (AMD EPYC), summing to 2.2 min.", "BoltzTraP2, band interpolation and Boltzmann transport, 4 runs (10 atoms, 10 bands): from 4 s (50 irreducible k-points) to 13 s (720 irreducible k-points) on 4 vCPUs (AMD EPYC), summing to 33 s.", "Together these used 39 vCPU-minutes."]}}